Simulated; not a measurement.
{"formula": "ZrTiSe4", "space_group": "C2/m", "property": "effective masses", "method": {"name": "r²SCAN+rVV10 without spin–orbit coupling or phonons, as the bare bands' conductivity masses, averaged over each edge's carriers at 300 K", "program": "The DFT code and BoltzTraP2 26.3.1", "known_error": "Our tests don't cover masses that fail their checks, or that are from a gap under 0.1 eV."}, "caution": "Some of these results are doubtful; see the notes after them.", "structure": {"cell": {"a": 13.792, "b": 3.675, "c": 6.37, "beta": 117.34}, "sites": [["Zr", "2a", 0, 0, 0], ["Ti", "2d", 0, 0.5, 0.5], ["Se", "4i", 0.1242, 0, 0.7784], ["Se", "4i", 0.3725, 0, 0.6942]], "relaxed_in": "r²SCAN+rVV10", "starting_structure": "a calculated one from the Alexandria database"}, "values": {"electron_mass_mₑ": null, "hole_mass_mₑ": null}, "ground_state": {"method": "r²SCAN+rVV10", "program": "dft", "energy_above_hull_meV_per_atom": 20, "magnetic_order": "none"}, "notes_on_the_results": {"notes": ["Carrier masses, by BoltzTraP2 on the DFT code's bands in r²SCAN+rVV10 without spin–orbit coupling, whose gap is 0.06 eV. They are averaged over the carriers in all of a band edge's valleys at 300 K, with one relaxation time. Below, k is in the reciprocal axes of the conventional cell. The figures in these notes are only a guide, and aren't given as values.", "Electrons, whose edge lies at the zone-boundary point k = (0.5, 0.5, −0.5): 0.43 mₑ along b, 0.47 along c and 1.65 normal to the bc plane, with a harmonic mean of 0.59. Within the layers the mass runs from 0.43 mₑ along b to 0.47 along c, with a harmonic mean of 0.45. Their band comes within 0.02 eV of that edge at Γ, where the gap counts as direct. Their density-of-states mass, with all bands and valleys, is 1.55 mₑ. At the edge's own wavevector, the next band lies 0.29 eV higher. Among the states within 0.1 eV of the edge, that vertical distance falls to about 0.17 eV.", "Holes, whose edge lies at Γ: 0.17 mₑ along c, 0.18 along b and 1.19 normal to the bc plane, with a harmonic mean of 0.25. Within the layers the mass runs from 0.17 mₑ along c to 0.18 along b, with a harmonic mean of 0.18. Their density-of-states mass, with all bands and valleys, is 0.59 mₑ. At the edge's own wavevector, the next band lies 0.01 eV lower. Among the states within 0.1 eV of the edge, that vertical distance falls to zero.", "With a gap under 0.1 eV the masses are unsure, since a slight error in the levels could close it, or change a light mass greatly.", "The remaining notes are on the crystal's structure and ground state.", "In r²SCAN+rVV10, a gap as narrow as this crystal's is often half the real one, or less."]}, "run_times": {"this_property": ["r²SCAN+rVV10 single point with band energies, 5 runs (6 atoms, 288 k-points): from 7 s (bands at 112 k-points) to 12 s (bands at 320 k-points) on 16 vCPUs (AMD EPYC), summing to 50 s.", "BoltzTraP2, band interpolation and Boltzmann transport (6 atoms, 5 bands, 637 irreducible k-points): 11 s on 4 vCPUs (AMD EPYC).", "Together these used 14 vCPU-minutes."]}}